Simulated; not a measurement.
{"formula": "Cs2CuPS4", "space_group": "Fddd", "property": "refractive index and optical absorption", "method": {"name": "r²SCAN+rVV10 by independent particles, moved to HSE06's gap, without excitons, local fields, phonons or spin–orbit coupling", "program": "dft", "known_error": "In our tests on 54 crystals with direct gaps over 1.2 eV, it missed the refractive index measured below the gap by 3% on average, while Abbe numbers were about a quarter too high, and absorption near the edge was often only half the measured."}, "notes": ["Local fields, which are strong in a molecule or a molecular ion, would lower the index most along its bonds, and can halve the birefringence.", "The onsets share the error of HSE06's gap. In our tests on 80 compounds of Cu or Ag, HSE06 missed the measured gap by 0.35 eV on average, and was usually too narrow.", "The remaining notes are on the crystal's structure and ground state.", "r²SCAN+rVV10 puts Cu's and Ag's filled d levels too high, so such a compound's gap is typically 0.6 to 1.1 eV too narrow, and can close."], "values": {"refractive_index_at_long_wavelengths": 2.0, "electronic_permittivity": 4.02, "refractive_index_at_589_nm": 2.07, "refractive_index_at_589_nm_by_polarisation": {"along a": 2.18, "along b": 2.02, "along c": 2.0}, "birefringence_at_long_wavelengths": 0.153, "birefringence_at_589_nm": 0.179, "abbe_number": 20, "onset_of_direct_absorption_at_1_per_μm_eV": 3.25, "onset_above_band_gap_eV": 0.49, "onset_of_direct_absorption_at_10_per_μm_eV": 4.28, "direct_absorption_at_589_nm_per_μm": 0, "efficiency_of_an_ideal_solar_cell_0.5_μm_thick_by_direct_absorption_percent": 2.1}, "structure": {"origin_choice": 2, "cell": {"a": 5.829, "b": 13.001, "c": 24.031}, "sites": [["Cs", "16g", 0.125, 0.125, 0.3002], ["Cu", "8a", 0.125, 0.125, 0.125], ["P", "8b", 0.125, 0.125, 0.625], ["S", "32h", 0.0885, 0.2863, 0.8266]], "relaxed_in": "r²SCAN+rVV10", "starting_structure": "a calculated one from the Alexandria database"}, "ground_state": {"method": "r²SCAN+rVV10", "program": "dft", "energy_above_hull_meV_per_atom": 43, "magnetic_order": "none"}, "notes_on_the_results": {"notes": ["Every transition is moved up by 1.14 eV, which makes the least direct gap 3.07 eV, as in HSE06. The band gap in HSE06 is 2.75 eV, and without phonons nothing is absorbed between the two.", "The transition across r²SCAN+rVV10's least direct gap, at Γ, is forbidden or nearly so: its Kane energy 2|p|²/m is under 0.01 eV. The first transition at that point whose mean Kane energy is 1 eV or more lies 2.51 eV higher.", "Some polarisation reaches 1 per μm at 3.23 eV, and at 3.32 eV all of them do, a spread of 0.10 eV. By axis, it is first reached at 3.32 eV along a, 3.23 eV along b and 3.31 eV along c.", "Up to 10 eV, the mean ε₂, smoothed by 0.1 eV, has peaks of 0.50 at 3.4 eV, 1.7 at 4.5 eV, 5.3 at 7.9 eV and 7.5 at 9.1 eV.", "Sunlight (AM1.5G) offers 3.5 mA/cm² above the band gap of 2.75 eV, of which a film 500 nm thick on a mirror, with no reflection at its front, absorbs 0.9 by direct transitions. With only the radiative loss of a perfect absorber with that gap, a film's efficiency would be 2.1%. With so indirect a gap a real film also absorbs with a phonon's help, as silicon does, and could be far more efficient."]}, "run_times": {"this_property": ["HSE06 single point with band energies (16 atoms, 30 k-points, bands at 5 k-points): 40 s on 16 vCPUs (Intel Xeon).", "r²SCAN+rVV10 single point with independent-particle optics (16 atoms, 48 k-points, 24-point k-mesh for the optics, 147 bands, k·p interpolation between the k-points): 1.7 min on 4 vCPUs (Intel Xeon).", "r²SCAN+rVV10 single point with independent-particle optics (16 atoms, 48 k-points, 1 k-point for the optics, 30 empty bands): 36 s on 4 vCPUs (Intel Xeon).", "Together these used 20 vCPU-minutes."]}}